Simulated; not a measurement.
{"formula": "La2O3", "space_group": "Ia-3", "property": "a dopant's or impurity's charge states, levels and formation energy", "of": {"defect": "Sn on La's site", "site": ["La", "8a", 0, 0, 0]}, "series": ["Guests on La's site in La2O3 (Ia-3)", "Sn on La's site in different crystals"], "results": {"r²SCAN": {"method": {"name": "r²SCAN supercell at one k-point, searched from several starting structures in PBEsol, corrected for its size, and set against HSE06's band edges, with the energies of the states that are stable or nearly so from a larger supercell of 160 atoms", "program": "VASP 6.6.1 for the supercells and the alignment of the band edges, and our DFT code for the host's permittivities, gap in HSE06 and competing phases, with our own scripts for the search, the relaxations and the size correction", "known_error": "As it's run here, 16 levels of single donors were 0.12 eV from measured ones on average, or 39% of their mean depth. It gave no value for 4 more, which may be the harder ones. The tests of the method as it's run here weren't blind: the calculation, and our rules for which values count, were refined after results on those cases had been seen, though nothing was fitted to them. With earlier builds and no larger supercell, a blind test missed our pass mark on 20 donors, whose depths were 0.15 eV from measured ones on average (75% of the mean depth). Formation energies were checked only for 8 interstitial 3d metals in Si, and were 0.43 eV (16%) from measured ones on average, and mostly too low.", "formation_energies": "They are VASP's, all lowered by 0.14 eV, which is our DFT code's difference from it on single points at a charge of +1, each with its own elements. That is because VASP's PAW files here are lighter."}, "values": {"host_band_gap_in_HSE06_eV": 4.92, "stable_charges": [1, -1, -3], "further_charges_may_be_stable": true, "transition_levels": [{"charges": "+1/-1", "above_valence_band_eV": 3.27, "below_conduction_band_eV": 1.65}, {"charges": "-1/-3", "above_valence_band_eV": 4.52, "below_conduction_band_eV": 0.41}], "formation_energy_with_fermi_level_at_valence_band_top_eV": {"+1": -1.74, "0": 2.17, "-1": 4.8, "-2": 9.4, "-3": 13.84}, "formation_energy_with_fermi_level_in_mid_gap_eV": 0.72, "growth_for_these_energies": {"favours_the_defect": "most", "chemical_potentials_from_elements_at_0_K_eV": {"Sn": 0.0, "La": -4.47}, "in_equilibrium_with": ["elemental Sn", "solid La₂Sn₂O₇ from the Materials Project"]}, "capture_of_a_carrier": {"charge_before": -3, "captures": "hole", "zero_phonon_line_eV": 4.44, "relaxation_energy_eV": 0.81, "mean_phonon_energy_meV": 42, "huang_rhys_factor": 19.4, "classical_barrier_to_nonradiative_capture_eV": 4.05, "emission_peak_if_radiative_eV": 3.63, "emission_width_at_300_K_eV": 0.53}}, "bader_charges": {"method": "Bader's partition of r²SCAN's density in our DFT code, on VASP's structures and spins, in units of e. They are usually much smaller than formal charges.", "by_the_cell's_charge": {"+1": {"guest": 2.49, "atom_that_it_replaces": 2.11, "nearest_neighbours": [{"element": "O", "count": 6, "mean_charge": -1.38, "in_the_perfect_crystal": -1.4}]}, "−1": {"guest": 1.32, "atom_that_it_replaces": 2.11, "nearest_neighbours": [{"element": "O", "count": 3, "mean_charge": -1.39, "in_the_perfect_crystal": -1.4}]}, "−3": {"guest": 0.2, "atom_that_it_replaces": 2.11, "nearest_neighbours": [{"element": "O", "count": 3, "mean_charge": -1.38, "in_the_perfect_crystal": -1.4}]}}}, "second_code": {"method": "Our DFT code repeated the stable states in r²SCAN as single points on VASP's structures and spins, with its own PAW files and its own energies of the elements. It then searched each for a lower electronic state, with the spin free and the atoms held. The structures, the band edges, any change in a larger supercell and any hydrogen-like estimate are taken from the first calculation, so those aren't checked.", "levels_above_valence_band": {"(+1/−1)": {"VASP_eV": 3.27, "dft_eV": 3.3, "difference_as_percent_of_the_gap": 0.7}, "(−1/−3)": {"VASP_eV": 4.52, "dft_eV": 4.51, "difference_as_percent_of_the_gap": -0.2}}, "formation_energy_from_the_elements_in_mid_gap": {"VASP_eV": 5.34, "dft_eV": 5.19, "difference_as_percent": -2.7}, "search_by_charge": {"+1": "It found no state more than 0.05 eV lower.", "−1": "It found no state more than 0.05 eV lower.", "−3": "It found no state more than 0.05 eV lower."}}, "g0w0": {"method": "Our DFT code ran G₀W₀ from r²SCAN, without spin–orbit coupling, on the host's own cell, with a k-mesh of 2×2×2, and on the defect's closed shells, with the supercell's 80 sites and one k-point. A closed shell's quasiparticle gives the level with the atoms held, and our own code corrects that for the cell's size, taking its charge as a point. VASP's energy of the relaxation that follows is added where an electron leaves, and subtracted where one arrives. A level that takes several electrons at once is the mean of its steps. These levels weren't converged in the cell's size or checked against measurements, and a d or f level can depend strongly on the functional from which G₀W₀ starts.", "host's_gap_eV": 5.26, "levels": {"(+1/−1)": {"r²SCAN's_level_as_percent_of_HSE06's_gap": 66, "G₀W₀'s_level_above_its_valence_band_eV": 3.47, "as_percent_of_its_gap": 66, "steps": [{"from_charge": 1, "to_charge": 0, "G₀W₀'s_level_with_the_atoms_held_eV": 4.96, "r²SCAN's_relaxation_energy_eV": 0.72, "change_in_a_larger_supercell_eV": 0.01}, {"from_charge": -1, "to_charge": 0, "G₀W₀'s_level_with_the_atoms_held_eV": 1.48, "r²SCAN's_relaxation_energy_eV": 1.24, "change_in_a_larger_supercell_eV": -0.03}]}, "(−1/−3)": {"r²SCAN's_level_as_percent_of_HSE06's_gap": 92, "G₀W₀'s_level_above_its_valence_band_eV": 4.87, "as_percent_of_its_gap": 93, "steps": [{"from_charge": -1, "to_charge": -2, "G₀W₀'s_level_with_the_atoms_held_eV": 5.69, "r²SCAN's_relaxation_energy_eV": 0.64, "change_in_a_larger_supercell_eV": -0.01}, {"from_charge": -3, "to_charge": -2, "G₀W₀'s_level_with_the_atoms_held_eV": 3.96, "r²SCAN's_relaxation_energy_eV": 0.81, "change_in_a_larger_supercell_eV": -0.07}]}}}}, "HSE06": {"method": {"name": "HSE06 supercell at one k-point, with the atoms relaxed from where r²SCAN left them after a search in PBEsol, and corrected for its size, with r²SCAN's changes of energy in a larger supercell of 160 atoms", "program": "Our DFT code, after the semilocal runs in VASP 6.6.1, with our own scripts for the search, the relaxations and the size correction", "known_error": "As it's run here, 19 levels of single donors were 0.10 eV from measured ones on average, or 32% of their mean depth. It gave no value for 1 more, which may be the harder ones. The tests of the method as it's run here weren't blind: the calculation, and our rules for which values count, were refined after results on those cases had been seen, though nothing was fitted to them. With an earlier build of VASP, no larger supercell and the atoms held, a blind test missed our pass mark on 20 donors, whose depths were 0.13 eV from measured ones on average (59% of the mean depth)."}, "values": {"host_band_gap_eV": 4.94, "stable_charges": [1, -1, -3], "transition_levels": [{"charges": "+1/-1", "above_valence_band_eV": 3.22, "below_conduction_band_eV": 1.73}, {"charges": "-1/-3", "above_valence_band_eV": 4.58, "below_conduction_band_eV": 0.37}]}}, "DD-RSH-CAM": {"method": {"name": "DD-RSH-CAM supercell at one k-point, with the atoms relaxed from where r²SCAN left them after a search in PBEsol, and corrected for its size, with r²SCAN's changes of energy in a larger supercell of 160 atoms", "program": "Our DFT code, after the semilocal runs in VASP 6.6.1, with our own scripts for the search, the relaxations and the size correction", "known_error": "As it's run here, 20 levels of single donors were 0.15 eV from measured ones on average, or 50% of their mean depth, and mostly too deep. The tests of the method as it's run here weren't blind: the calculation, and our rules for which values count, were refined after results on those cases had been seen, though nothing was fitted to them. With an earlier build of VASP, no larger supercell and the atoms held, a blind test missed our pass mark on 17 donors, whose depths were 0.19 eV from measured ones on average (79% of the mean depth)."}, "values": {"host_band_gap_eV": 6.22, "stable_charges": [1, -1, -3], "transition_levels": [{"charges": "+1/-1", "above_valence_band_eV": 4.17, "below_conduction_band_eV": 2.05}, {"charges": "-1/-3", "above_valence_band_eV": 5.53, "below_conduction_band_eV": 0.68}]}}}, "agreement": "The functionals r²SCAN, HSE06 and DD-RSH-CAM agree that this defect can turn positive (a donor level) or negative (an acceptor level), and that it is stable at a charge of +1, −1 and −3. A level counts here however deep it is, and needn't dope the crystal. Further charges may be stable in r²SCAN. Of the levels that can be compared, (−1/−3) differs most: r²SCAN, HSE06 and DD-RSH-CAM put it 92%, 93% and 89% of the way up their gaps, and differ by 4% of the gap. These results aren't independent: the hybrids start from r²SCAN's structures and spins, or from each other's, and try no other charge, and r²SCAN takes HSE06's band edges.", "formation_energy_from_the_elements_in_mid_gap": {"about": "The guest comes from its element at 0 K, and any atom that it replaces returns to its own, so no compound limits their chemical potentials. The Fermi level is in the middle of HSE06's gap, and each method has its own lowest charge there. The elements have r²SCAN's structures and magnetic orders in each method, but for weak moments and moves worth under 0.05 eV, and any change that r²SCAN found in a larger supercell is added in each. Unless it's noted otherwise, the r²SCAN and rev-vdW-DF2 values are VASP's, shifted by our DFT code's difference from it on single points in r²SCAN. The HSE06 value comes from the same code and supercells as its levels, with no dispersion forces. The rev-vdW-DF2 value comes from single points in VASP on r²SCAN's structures and spins, at each charge within 0.5 eV of the lowest in r²SCAN. HSE06's and rev-vdW-DF2's formation energies haven't been checked against measurements. HSE06's value rests on elemental La, and a hybrid is poorly suited to a metal with partly filled d bands.", "r²SCAN": {"program": "VASP, shifted towards our DFT code", "charge": 1, "energy_eV": 5.19}, "HSE06": {"program": "our DFT code", "charge": 1, "energy_eV": 5.37, "by_charge_with_fermi_level_at_valence_band_top_eV": {"+1": 2.9, "−1": 9.34, "−3": 18.49}}, "rev-vdW-DF2": {"program": "VASP, shifted towards our DFT code", "charge": 1, "energy_eV": 5.24}, "agreement": {"on_the_sign": "they agree", "spread_eV": 0.18, "spread_as_percent_of_the_mean_size": 3}}, "explaining_quantities": {"about": "These are for the first supercell, and the charges that came out stable, except those whose energy is only an estimate. Each functional relaxes from the last one's structure, and stops once it's predicted to gain under 8 meV more (16 in r²SCAN, after its first step), so distances may be a few hundredths of an Å off its own minimum, or still the last one's. One k-point can split bonds that should be equal, by as much as 6% for a soft centre in a narrow gap, and so a splitting of that size doesn't show a real distortion. A guest's move off its site may be false too. Orbitals are Kohn–Sham ones at the supercell's one k-point, which misses the band edges, and count from that functional's own valence-band top with no correction for the cell's charge, so they aren't transition levels. The nearest atoms needn't all be bonded.", "host_band_edges_on_r²SCAN's_structure_with_the_mean_potentials_aligned": {"r²SCAN": {"valence_band_top_eV": 0.0, "conduction_band_bottom_eV": 3.9}, "HSE06": {"valence_band_top_eV": -0.68, "conduction_band_bottom_eV": 4.25}}, "host_static_permittivity_in_r²SCAN_principal_values": [17.3, 17.3, 17.3], "r²SCAN": {"moments_and_shares": "within VASP's atomic spheres", "nearest_atoms_of_the_replaced_atom_Å": {"O": [2.45, 2.45, 2.45, 2.45, 2.45, 2.45]}, "by_charge": {"+1": {"nearest_atoms_Å": {"O": [2.15, 2.15, 2.15, 2.15, 2.15, 2.15]}, "guest_off_its_site_Å": 0.0, "largest_move_of_a_host_atom_Å": 0.34, "the_cell's_moment_μB": 0, "highest_filled_orbital": {"eV": -0.1, "percent_on_the_guest": 0}, "lowest_empty_orbital": {"eV": 3.74, "percent_on_the_guest": 18}}, "-1": {"nearest_atoms_Å": {"O": [2.2, 2.23, 2.32, 2.87, 3.01, 3.09]}, "guest_off_its_site_Å": 0.29, "largest_move_of_a_host_atom_Å": 0.43, "the_cell's_moment_μB": 0, "highest_filled_orbital": {"eV": 1.23, "percent_on_the_guest": 36}, "lowest_empty_orbital": {"eV": 4.12, "percent_on_the_guest": 17}}, "-3": {"nearest_atoms_Å": {"O": [2.46, 2.46, 2.47, 3.46, 3.47, 3.47]}, "guest_off_its_site_Å": 0.83, "largest_move_of_a_host_atom_Å": 0.61, "the_cell's_moment_μB": 0, "highest_filled_orbital": {"eV": 3.11, "percent_on_the_guest": 53}, "lowest_empty_orbital": {"eV": 4.28, "percent_on_the_guest": 2}}}}, "HSE06": {"moments_and_shares": "Hirshfeld's and Voronoi's, in our DFT code", "nearest_atoms_of_the_replaced_atom_Å": {"O": [2.45, 2.45, 2.45, 2.45, 2.45, 2.45]}, "by_charge": {"+1": {"nearest_atoms_Å": {"O": [2.15, 2.15, 2.15, 2.15, 2.15, 2.15]}, "guest_off_its_site_Å": 0.0, "largest_move_of_a_host_atom_Å": 0.33, "the_cell's_moment_μB": 0, "highest_filled_orbital": {"eV": -0.1, "percent_on_the_guest": 0}, "lowest_empty_orbital": {"eV": 4.75, "percent_on_the_guest": 9}}, "-1": {"nearest_atoms_Å": {"O": [2.16, 2.19, 2.22, 3.04, 3.1, 3.21]}, "guest_off_its_site_Å": 0.36, "largest_move_of_a_host_atom_Å": 0.5, "the_cell's_moment_μB": 0, "highest_filled_orbital": {"eV": 1.54, "percent_on_the_guest": 38}, "lowest_empty_orbital": {"eV": 5.2, "percent_on_the_guest": 11}}, "-3": {"nearest_atoms_Å": {"O": [2.46, 2.46, 2.47, 3.48, 3.48, 3.48]}, "guest_off_its_site_Å": 0.85, "largest_move_of_a_host_atom_Å": 0.61, "the_cell's_moment_μB": 0, "highest_filled_orbital": {"eV": 3.57, "percent_on_the_guest": 48}, "lowest_empty_orbital": {"eV": 5.34, "percent_on_the_guest": 1}}}}, "DD-RSH-CAM": {"moments_and_shares": "Hirshfeld's and Voronoi's, in our DFT code", "nearest_atoms_of_the_replaced_atom_Å": {"O": [2.45, 2.45, 2.45, 2.45, 2.45, 2.45]}, "by_charge": {"+1": {"nearest_atoms_Å": {"O": [2.14, 2.14, 2.14, 2.14, 2.14, 2.14]}, "guest_off_its_site_Å": 0.0, "largest_move_of_a_host_atom_Å": 0.34, "the_cell's_moment_μB": 0, "highest_filled_orbital": {"eV": -0.1, "percent_on_the_guest": 1}, "lowest_empty_orbital": {"eV": 6.1, "percent_on_the_guest": 6}}, "-1": {"nearest_atoms_Å": {"O": [2.12, 2.14, 2.16, 3.16, 3.19, 3.32]}, "guest_off_its_site_Å": 0.43, "largest_move_of_a_host_atom_Å": 0.57, "the_cell's_moment_μB": 0, "highest_filled_orbital": {"eV": 1.94, "percent_on_the_guest": 43}, "lowest_empty_orbital": {"eV": 6.51, "percent_on_the_guest": 9}}, "-3": {"nearest_atoms_Å": {"O": [2.45, 2.46, 2.47, 3.5, 3.5, 3.5]}, "guest_off_its_site_Å": 0.85, "largest_move_of_a_host_atom_Å": 0.63, "the_cell's_moment_μB": 0, "highest_filled_orbital": {"eV": 4.05, "percent_on_the_guest": 50}, "lowest_empty_orbital": {"eV": 6.65, "percent_on_the_guest": 1}}}}}, "structure": {"host": {"relaxed_in": "r²SCAN", "relaxed_by": "our DFT code", "cell": {"a": 11.379}, "sites": [["La", "8a", 0, 0, 0], ["La", "24d", 0.2789, 0, 0.25], ["O", "48e", 0.102, 0.1393, 0.6285]], "starting_structure": "a calculated one from the Materials Project"}, "defect_in_r²SCAN": {"supercell_vectors_Å": [[0.0, 0.0, -11.379], [0.0, 11.379, 0.0], [11.379, 0.0, 0.0]], "the_16_nearest_atoms_from_the_guest_by_charge_Å": {"+1": [["O", -1.35, 0.9, -1.41], ["O", 1.35, -0.9, 1.41], ["O", -1.41, -1.35, 0.9], ["O", 1.41, 1.35, -0.9], ["O", 0.9, -1.41, -1.35], ["O", -0.9, 1.41, 1.35], ["La", -2.45, -0.04, 2.8], ["La", -2.8, 2.45, 0.04], ["La", 2.8, -2.45, -0.04], ["La", 0.04, -2.8, 2.45], ["La", -0.04, 2.8, -2.45], ["La", 2.45, 0.04, -2.8], ["La", 3.15, 0.05, 2.83], ["La", 2.83, 3.15, 0.05], ["La", 0.05, 2.83, 3.15], ["La", -2.83, -3.15, -0.04]], "-1": [["O", 0.97, -1.45, -1.34], ["O", 1.23, -0.97, 1.58], ["O", 1.4, 1.54, -1.04], ["O", -1.98, -1.46, 1.47], ["O", -1.87, 1.57, -1.77], ["O", -1.62, 1.98, 1.74], ["La", 2.66, -2.41, 0.1], ["La", 2.32, 0.14, -2.75], ["La", -0.26, -2.67, 2.61], ["La", -0.22, 2.99, -2.41], ["La", -2.72, 0.18, 2.93], ["La", -3.05, 2.65, 0.07], ["La", -0.24, -2.69, -3.05], ["La", 2.93, 0.15, 2.94], ["La", 2.61, 3.3, 0.12], ["La", -3.07, -3.02, 0.13]], "-3": [["O", -1.82, 1.28, 1.06], ["O", 1.28, 1.06, -1.82], ["O", 1.07, -1.82, 1.28], ["O", -2.19, 1.06, -2.46], ["O", 1.07, -2.46, -2.2], ["O", -2.46, -2.2, 1.06], ["La", -0.41, 2.31, 2.64], ["La", 2.65, -0.41, 2.31], ["La", 2.32, 2.64, -0.42], ["La", -3.03, -0.45, 2.38], ["La", 2.38, -3.03, -0.45], ["La", -0.45, 2.38, -3.03], ["O", 1.01, 0.67, 3.72], ["La", 2.03, -0.56, -3.3], ["La", -0.55, -3.31, 2.03], ["O", 0.67, 3.73, 1.01]]}}}, "notes": {"on all the methods": ["Charges from +1 to −3 were calculated, in a supercell of 80 atoms whose images lie 11.4 Å apart. There, at one mean-value k-point, away from Γ, VASP relaxed 85 defect structures with PBEsol, and then, with r²SCAN, the best at each charge that the defect held. A relaxation stops, often at its first step in the second functional, once it is predicted to gain under 4 meV more in the first or 8 meV in the second (16 after its first step), and that gain is counted. One that runs out of steps may have up to 50 meV left. The size correction (after Kumagai and Oba) uses a static permittivity of 17.3. Of the structures in PBEsol, 40 began from random distortions on the reported site, at charges of +1, −1, −2 and −3, and two of these came to no usable end. Where PBEsol left other forms near the best there, the lowest few were relaxed in r²SCAN too. Last, ten in PBEsol began from the best structure of a nearby charge, which led to a lower state at a charge of 0. That stage, with its finds carried to nearby charges, lowered the first supercell's own state by 0.05 eV at 0. Each of two sites of La had its own search through the charges. The numbers here are for the site La1, on which the defect costs least in r²SCAN, to within 0.05 eV, at a charge of −1.", "Much of the conduction-band bottom lies on La, whose 4f levels r²SCAN misplaces, so the defect's levels are less sure than usual.", "The levels on the other site are only for information, and are from r²SCAN's energies in the first supercell, counted from HSE06's valence-band top. On La2 it costs 0.20 eV more in mid-gap, and has (+1/−1) at 3.27 eV.", "Only the nearest neighbours are listed, so longer bonds may be left out.", "An element's sites are numbered in the order in which the structure lists them.", "Every value leaves out spin–orbit coupling, which in r²SCAN hardly changes the host's gap.", "The host was relaxed with its symmetry kept. On a coarser k-mesh that both codes took, VASP's gap with the supercell's PAW files differs from our DFT code's in HSE06 by +0.018 eV (+0.4%), and in DD-RSH-CAM by −0.001 eV (+0.0%).", "DD-RSH-CAM's share of exact exchange comes from the electronic permittivity in r²SCAN, and wasn't made self-consistent. Fitted to the screening in the random-phase approximation on r²SCAN's bands, its inverse range is 1.35 Å⁻¹.", "The search can still miss a lower structure. In 91 settled defects of a random sample, twelve further random starting structures at each charge that they held lowered the least energy at some Fermi level by over 0.1 eV in 11, in r²SCAN's first supercell. The median of those falls was 0.4 eV (17% of the gap), and the largest 1.9 eV. Counting unstable charges too, 27 of 424 states fell by over 0.1 eV. This record's values include no such further random structures.", "At a charge of 0, the search's last stage replaced its earlier state, for a gain of under 0.5 eV. That earlier state could still be the lower in a larger supercell or a hybrid.", "To scale any error here, 0.1 eV is 2% of this crystal's gap in HSE06. The tests and other runs of ours that the methods' notes cite mostly used earlier builds of the programs."], "on r²SCAN": ["Aligned by the mean electrostatic potential, HSE06's valence-band top lies 0.67 eV below r²SCAN's, and its conduction-band bottom 0.35 eV above r²SCAN's, whose gap is 3.90 eV with the supercell's settings. Unless it is said below, a deep level stays put while those edges move, so its depth changes by that edge's shift.", "With r²SCAN, VASP also relaxed the states that are stable or nearly so in a larger supercell, of 160 atoms whose images lie 16.1 Å apart, and corrected them likewise. That changed their energies by 0.00 eV at +1, +0.01 eV at 0, −0.02 eV at −1, −0.03 eV at −2 and −0.10 eV at −3. The results include those changes, while the structures and the relaxation that follows a capture are the first cell's. Any other charge takes the change of the nearest one that was repeated. Counting from the valence-band top, the first cell alone gave (+1/−1) at 3.28 eV; (−1/−3) at 4.55 eV.", "The level (+1/−1) takes more than one electron at once (negative U), and there the charge 0 lies 0.64 eV higher. The level (−1/−3) takes more than one electron at once, but there the charge −2 lies 0.08 eV higher, so near that a negative U isn't shown.", "At a charge of +1, it has 6 O at 2.15 Å, where La had 6 O at 2.45 Å. At a charge of −1, it has 3 O at 2.20 to 2.32 Å, where La had 6 O at 2.45 Å (of which 3 O are now 2.87 to 3.09 Å away), and lies 0.3 Å off the site. At a charge of −3, it has 3 O at 2.47 Å, where La had 6 O at 2.45 Å (of which 3 O are now 3.47 Å away), and lies 0.8 Å off the site.", "At a charge of −3 the defect can capture a hole from the valence-band top, which frees 4.44 eV. The atoms then move, by 3.4 amu^½ Å in mass-weighted distance, and give 0.81 eV to phonons, so the emission peaks at 3.63 eV. Of that relaxation, 0.32 eV is the correction for the cell's size, mostly for the ions' polarisation beyond it. The motion and its forces are only those within the cell. By the forces that set off that motion, the phonons' mean energy is 42 meV, and so the Huang–Rhys factor is 19. That makes the band 0.43 eV wide at half its height in the cold, and 0.53 eV at 300 K. The two states' parabolas cross 4.1 eV up, which is the classical barrier to capture without light. Any error in HSE06's gap passes into these energies. This capture is at the level (−2/−3), 4.44 eV above the valence-band top and 0.49 eV below the conduction-band bottom. That isn't among the levels above, since the state at a charge of −2 misses being stable by 0.08 eV where it comes nearest. In that state, with one unpaired electron and 51% of the atoms' spin on one Sn, it has 3 O at 2.42 Å, where La had 6 O at 2.45 Å (of which 3 O are now 3.13 Å away), and lies 0.6 Å off the site. Stiff modes rule the phonons' mean energy, so the Huang–Rhys factor is a lower bound. The hole is taken from its band's edge, though by this method it first traps itself in this crystal, by 0.36 eV, which would lower the zero-phonon line by as much. In our tests of an earlier version of this method in GaN, emission peaks were 0.15 to 0.9 eV too low, or 4 to 26% of its gap.", "O₂ is taken as no richer than at 1000 K and 1 bar, and all else is at 0 K. With the Fermi level less than 1.74 eV above the valence-band top, or less than 0.31 eV below the conduction-band bottom, its energy is below zero, so it would form until it had pushed the Fermi level back.", "HSE06 often makes so wide a gap too narrow, by a few tenths of an eV or, in the widest, by over 2 eV, so levels may lie further from one edge or both than is given, and one just inside the true gap may be missed. The edges' error also passes into the formation energies of charged states, and of those with a shallow or localised carrier.", "The chemical potentials rest on energies at 0 K in r²SCAN, by our DFT code, of the elements, the host and any competing phases, each relaxed within its symmetry and searched for lower magnetic states in small cells. Those phases were picked from lists of known and predicted crystals by earlier calculations and learned potentials' estimates, so one may have been missed. Unmeasured cells that seem to be only the host with a little of the guest weren't counted."], "on HSE06": ["Our DFT code then relaxed the perfect cell and five of the defect's structures in HSE06, on the same lattice. The perfect cell's atoms moved by up to 0.01 Å, which gained 0.01 eV, and the defect's structures were given the same moves beforehand. The valence-band top and the gap of 4.94 eV are HSE06's by our DFT code for the crystal's own cell, whose atoms were relaxed likewise, but on a k-mesh and with its symmetry kept. That widened the gap by 0.02 eV.", "At each structure's end our DFT code searched for a lower electronic state, with the net spin free. The atoms were held in that search, so it can miss a state that is lower only once they have moved. For the states that count it found none more than 0.03 eV lower.", "With r²SCAN, VASP also relaxed the states that are stable or nearly so in a larger supercell, of 160 atoms whose images lie 16.1 Å apart, and corrected them likewise. That changed their energies by 0.00 eV at +1, +0.01 eV at 0, −0.02 eV at −1, −0.03 eV at −2 and −0.10 eV at −3. HSE06 wasn't run in that cell, and its energies at those charges are given the same changes. Any other charge takes the change of the nearest one that was repeated.", "As the Fermi level rises through the gap, the defect's charge goes from +1 to −1, then −3. (+1/−1) lies 3.22 eV above the valence-band top and 1.73 eV below the conduction-band bottom. It takes more than one electron at once (negative U), and there the charge 0 lies 0.69 eV higher. (−1/−3) lies 4.58 eV above the valence-band top and 0.37 eV below the conduction-band bottom. It takes more than one electron at once (negative U), and there the charge −2 lies 0.13 eV higher.", "Counting from the valence-band top, the study from r²SCAN's energies, in HSE06's gap of 4.92 eV on r²SCAN's structure, has (+1/−1) at 3.27 eV; (−1/−3) at 4.52 eV.", "At a charge of +1, it has 6 O at 2.15 Å, where La had 6 O at 2.45 Å. At a charge of −1, it has 3 O at 2.16 to 2.22 Å, where La had 6 O at 2.45 Å (of which 3 O are now 3.04 to 3.21 Å away), and lies 0.4 Å off the site. At a charge of −3, it has 3 O at 2.46 Å, where La had 6 O at 2.45 Å (of which 3 O are now 3.48 Å away), and lies 0.8 Å off the site.", "The defect's own relaxation in HSE06 gained 0.01 eV at +1, 0.06 eV at 0, 0.05 eV at −1, 0.01 eV at −2 and 0.01 eV at −3.", "The following capture's numbers are only for information, and aren't settled, since one of its two states isn't counted as stable. At a charge of −3 the defect can capture a hole from the valence-band top, which frees 4.44 eV. The atoms then move, by 3.1 amu^½ Å in mass-weighted distance, and give 0.84 eV to phonons, so the emission peaks at 3.60 eV. Of that relaxation, 0.32 eV is the correction for the cell's size, mostly for the ions' polarisation beyond it. The motion and its forces are only those within the cell. By the forces that set off that motion, the phonons' mean energy is 44 meV, and so the Huang–Rhys factor is 19. That makes the band 0.45 eV wide at half its height in the cold, and 0.55 eV at 300 K. The two states' parabolas cross 3.8 eV up, which is the classical barrier to capture without light. Any error in HSE06's gap passes into these energies. This capture is at the level (−2/−3), 4.44 eV above the valence-band top and 0.50 eV below the conduction-band bottom. That isn't among the levels above, since the state at a charge of −2 misses being stable by 0.13 eV where it comes nearest. In that state, with one unpaired electron and 46% of the atoms' spin on one Sn, it has 3 O at 2.42 Å, where La had 6 O at 2.45 Å (of which 3 O are now 3.16 Å away), and lies 0.6 Å off the site.", "HSE06 often makes so wide a gap too narrow, by a few tenths of an eV or, in the widest, by over 2 eV, so levels may lie further from one edge or both than is given, and one just inside the true gap may be missed."], "on DD-RSH-CAM": ["Our DFT code then relaxed the perfect cell and five of the defect's structures in DD-RSH-CAM, on the same lattice. The perfect cell's atoms moved by up to 0.01 Å, which gained 0.02 eV, and the defect's structures were given the same moves beforehand. The valence-band top and the gap of 6.22 eV are DD-RSH-CAM's by our DFT code for the crystal's own cell, whose atoms were relaxed likewise, but on a k-mesh and with its symmetry kept. That widened the gap by 0.03 eV. DD-RSH-CAM's share of exact exchange falls from 100% at short range to 25% at long range, which is the inverse of the crystal's electronic permittivity, and is half way between at 0.4 Å.", "At each structure's end our DFT code searched for a lower electronic state, with the net spin free. The atoms were held in that search, so it can miss a state that is lower only once they have moved. For the states that count it found none more than 0.03 eV lower.", "With r²SCAN, VASP also relaxed the states that are stable or nearly so in a larger supercell, of 160 atoms whose images lie 16.1 Å apart, and corrected them likewise. That changed their energies by 0.00 eV at +1, +0.01 eV at 0, −0.02 eV at −1, −0.03 eV at −2 and −0.10 eV at −3. DD-RSH-CAM wasn't run in that cell, and its energies at those charges are given the same changes. Any other charge takes the change of the nearest one that was repeated.", "As the Fermi level rises through the gap, the defect's charge goes from +1 to −1, then −3. (+1/−1) lies 4.17 eV above the valence-band top and 2.05 eV below the conduction-band bottom. It takes more than one electron at once (negative U), and there the charge 0 lies 0.75 eV higher. (−1/−3) lies 5.53 eV above the valence-band top and 0.68 eV below the conduction-band bottom. It takes more than one electron at once (negative U), and there the charge −2 lies 0.19 eV higher.", "Counting from the valence-band top, the study from r²SCAN's energies, in HSE06's gap of 4.9 eV, has (+1/−1) at 3.27 eV; (−1/−3) at 4.52 eV. That puts (+1/−1) 1.65 eV and (−1/−3) 0.41 eV below HSE06's conduction-band bottom.", "At a charge of +1, it has 6 O at 2.14 Å, where La had 6 O at 2.45 Å. At a charge of −1, it has 3 O at 2.12 to 2.16 Å, where La had 6 O at 2.45 Å (of which 3 O are now 3.16 to 3.32 Å away), and lies 0.4 Å off the site. At a charge of −3, it has 3 O at 2.46 Å, where La had 6 O at 2.45 Å (of which 3 O are now 3.50 Å away), and lies 0.9 Å off the site.", "The defect's own relaxation in DD-RSH-CAM gained 0.02 eV at +1, 0.15 eV at 0, 0.14 eV at −1, 0.02 eV at −2 and 0.02 eV at −3.", "The following capture's numbers are only for information, and aren't settled, since one of its two states isn't counted as stable. At a charge of −3 the defect can capture a hole from the valence-band top, which frees 5.34 eV. The atoms then move, by 3.0 amu^½ Å in mass-weighted distance, and give 0.89 eV to phonons, so the emission peaks at 4.46 eV. Of that relaxation, 0.34 eV is the correction for the cell's size, mostly for the ions' polarisation beyond it. The motion and its forces are only those within the cell. By the forces that set off that motion, the phonons' mean energy is 45 meV, and so the Huang–Rhys factor is 20. That makes the band 0.47 eV wide at half its height in the cold, and 0.56 eV at 300 K. The two states' parabolas cross 5.6 eV up, which is the classical barrier to capture without light. Any error in DD-RSH-CAM's gap passes into these energies. This capture is at the level (−2/−3), 5.34 eV above the valence-band top and 0.87 eV below the conduction-band bottom. That isn't among the levels above, since the state at a charge of −2 misses being stable by 0.19 eV where it comes nearest. In that state, with one unpaired electron and 48% of the atoms' spin on one Sn, it has 3 O at 2.41 Å, where La had 6 O at 2.45 Å (of which 3 O are now 3.20 Å away), and lies 0.7 Å off the site.", "In our tests on oxides of Zn, Cd or main-group metals, DD-RSH-CAM's gap was usually wider than the measured one, in nine of them by 0.7 eV on average. So this gap may be too wide, and levels may lie nearer one edge or both than is given."]}, "run_times": ["HSE06 single point, with a search for lower states, in our DFT code (80 atoms): 20 s on one H100.", "HSE06 relaxation, with a search for lower states, in our DFT code (80 atoms): 20 s on one H100.", "HSE06 band edges of the host in our DFT code (40 atoms): 65 s on 16 vCPUs (Intel Xeon).", "HSE06 relaxation of the host's own cell in our DFT code (40 atoms): 213 s on 8 vCPUs (Intel Xeon).", "HSE06 band edges of the host in our DFT code (40 atoms): 107 s on 8 vCPUs (AMD EPYC).", "HSE06 relaxation, with a search for lower states, in our DFT code, 5 runs (80 atoms): 526 to 1,683 s each on 8 vCPUs (AMD EPYC).", "DD-RSH-CAM single point, with a search for lower states, in our DFT code, 2 runs (80 atoms): 868 to 2,448 s each on 8 vCPUs (AMD EPYC, Intel Xeon).", "DD-RSH-CAM relaxation, with a search for lower states, in our DFT code, 6 runs (80 atoms): 792 to 3,606 s each on 8 vCPUs (AMD EPYC, Intel Xeon).", "DD-RSH-CAM band edges of the host in our DFT code (40 atoms): 56 s on 16 vCPUs (AMD EPYC).", "DD-RSH-CAM relaxation of the host's own cell in our DFT code (40 atoms): 200 s on 8 vCPUs (AMD EPYC).", "DD-RSH-CAM band edges of the host in our DFT code (40 atoms): 292 s on 8 vCPUs (Intel Xeon).", "HSE06 single point, with a search for lower states, in our DFT code (80 atoms): 770 s on 8 vCPUs (Intel Xeon).", "HSE06 single point of a reference in our DFT code, 2 runs (2 to 4 atoms): 22 to 67 s each on 8 vCPUs (AMD EPYC).", "r²SCAN single point, with a search for lower states, in our DFT code, 4 runs (80 atoms): 82 to 201 s each on 8 vCPUs (AMD EPYC, Intel Xeon).", "r²SCAN single point of a reference in our DFT code, 2 runs (2 to 4 atoms): 3 to 5 s each on 8 vCPUs (AMD EPYC).", "G₀W₀ of the host in our DFT code (40 atoms): 53 s on 16 vCPUs (AMD EPYC).", "G₀W₀ of a doped supercell in our DFT code, 3 runs (80 atoms): 171 to 237 s each on 16 vCPUs (AMD EPYC)."]}